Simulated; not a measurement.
{"formula": "YOF", "space_group": "P4/nmm", "property": "electronic permittivity and Born charges", "method": {"name": "HSE06 perturbation theory, with the ions held, on the structure from r²SCAN", "program": "dft", "known_error": "In our tests of HSE06 on 19 crystals without moments, the electronic permittivity was typically 2% from the measured one, and at worst 35% too low."}, "notes": ["The indices and the reflectance, at normal incidence, hold well below the gap and above the vibrations, and the polarisability is by Clausius and Mossotti's relation. A single permittivity is a mean over directions, and the single index and the reflectance follow from the mean electronic permittivity. The principal indices are listed lowest first, and the birefringence is their spread.", "Tensors have x along a and y in the plane of a and b, and a Born tensor is that of the atom at its site's listed position, with a row for each direction of the field.", "The structure's stability wasn't tested in HSE06.", "The remaining notes are on the crystal's structure and ground state.", "A real form can lie above another if it is made at high pressure or temperature. DFT can also misrank two forms, as r²SCAN puts rutile above anatase, and hcp Co above bcc.", "The gap in r²SCAN is typically 20 to 30% too narrow, by our tests."], "structure": {"origin_choice": 2, "cell": {"a": 3.833, "c": 5.45}, "sites": [["Y", "2c", 0.25, 0.25, 0.2113], ["O", "2a", 0.75, 0.25, 0], ["F", "2b", 0.75, 0.25, 0.5]], "relaxed_in": "r²SCAN", "starting_structure": "a calculated one from the Materials Project"}, "values": {"electronic_permittivity": 3.06, "refractive_index": 1.75, "principal_refractive_indices": [1.676, 1.785, 1.785], "birefringence": 0.109, "reflectance_below_the_gap": 0.074, "electronic_polarisability_Å3_per_formula_unit": 3.89, "electronic_permittivity_tensor": [[3.19, 0, 0], [0, 3.19, 0], [0, 0, 2.81]], "born_charges_e": [{"site": "Y", "mean": 3.64, "tensor": [[3.84, 0, 0], [0, 3.84, 0], [0, 0, 3.26]]}, {"site": "O", "mean": -2.29, "tensor": [[-2.61, 0, 0], [0, -2.61, 0], [0, 0, -1.65]]}, {"site": "F", "mean": -1.35, "tensor": [[-1.23, 0, 0], [0, -1.23, 0], [0, 0, -1.6]]}]}, "measured": ["Measured: refractive index 1.682 (tetragonal, at 589 nm, least principal value).", "Measured: refractive index 1.728 (tetragonal, at 589 nm, middle principal value)."], "ground_state": {"method": "r²SCAN", "program": "dft", "energy_above_hull_meV_per_atom": 17, "magnetic_order": "none"}, "notes_on_the_results": {"notes": ["The remaining notes are on the crystal's structure and ground state.", "The crystal lies 17 meV per atom above another structure of this formula, a measured one (COD 2106385) in space group R-3m."]}, "run_times": {"this_property": ["HSE06 single point (6 atoms, 36 k-points): 6 s on 16 vCPUs (AMD EPYC).", "HSE06 DFPT permittivity and Born charges with their ground state (6 atoms, 36 k-points, 144-point k-mesh for the field's response in a reduced basis, 3×3×3 k-mesh for the exact exchange in that response): 2.6 min on 16 vCPUs (AMD EPYC).", "Together these used 43 vCPU-minutes."]}}